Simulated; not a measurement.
{"formula": "K3La2CeTe6", "space_group": "C2/m", "property": "band gap", "method": {"name": "HSE06, without phonons or spin–orbit coupling", "program": "dft", "known_error": "We have no test on such magnets, and in our tests on 44 magnetic insulators of 3d metals HSE06 missed the measured gap by 0.7 eV on average."}, "notes": ["The least direct gap is taken within one spin.", "Spin–orbit coupling, which is left out, splits a partly filled f shell, and may change this gap markedly.", "Coordinates of k are in the reciprocal axes of the conventional cell.", "The remaining notes are on the crystal's structure and ground state.", "r²SCAN leaves the 4f electron of trivalent Ce at the Fermi level, which can make an insulator a metal. A partly filled 4f shell has several states in r²SCAN, and a calculation can end in one that is up to 0.1 eV per atom above the lowest.", "r²SCAN+rVV10 can choose the wrong magnetic order, or give one to a crystal that really has none."], "caution": "The crystal's structure or ground state is in some doubt; see the notes after the results.", "values": {"band_gap_eV": 2.19, "gap_type": "between opposite spins", "valence_top_at": "Γ", "conduction_bottom_at": "zone-boundary point k = (0, 1, 0)", "least_direct_gap_eV": 2.59, "least_direct_gap_at": "zone-boundary point k = (0.5, 0.5, −0.5)", "band_gap_with_spin_orbit_eV": null}, "structure": {"cell": {"a": 8.092, "b": 14.016, "c": 8.512, "beta": 108.48}, "sites": [["K", "2a", 0, 0, 0], ["K", "4g", 0, 0.3328, 0], ["La", "4h", 0, 0.1666, 0.5], ["Ce", "2d", 0, 0.5, 0.5], ["Te", "4i", 0.2423, 0, 0.72], ["Te", "8j", 0.2388, 0.3345, 0.7199]], "relaxed_in": "r²SCAN+rVV10", "starting_structure": "a calculated one from the Alexandria database"}, "ground_state": {"method": "r²SCAN+rVV10", "program": "dft", "energy_above_hull_meV_per_atom": 0, "band_gap_eV": 1.05, "band_gap_with_spin_orbit_eV": 0.99, "magnetic_order": "ferromagnetic", "kind_of_order_is_decided_in_this_method": false}, "notes_on_the_results": {"notes": ["The valence top is in the minority spin, and the conduction bottom in the other.", "HSE06 with spin–orbit coupling isn't set up here for magnets. The change that the coupling makes in r²SCAN+rVV10 would leave a gap of 2.13 eV, but what it does to this partly filled shell there needn't hold in HSE06.", "The remaining notes are on the crystal's structure and ground state.", "The magnetic order is undecided, since the lowest states are too close to rank with confidence. The spins lie 8.1 Å or more apart and hardly couple, so they would be paramagnetic at all but the lowest temperatures."]}, "run_times": {"this_property": ["HSE06 single point with band energies (12 atoms, 3×3×3 k-mesh, bands at 7 k-points, spin-polarised): 9.6 min on 16 vCPUs (Intel Xeon)."]}}